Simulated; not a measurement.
{"series": "Interstitial Cu at the dislocations of AlP", "what_changes": "the dislocation", "about": "These values are gathered from the members' own records, and the series may have further members that aren't given here. A pair of members is compared in the methods that have both. The methods disagree on it if two put it in opposite orders, each by more than any stated margin, and it's otherwise too close to tell if one is within that margin. Signs are counted likewise. A percentage is null where the mean size is within the margin. Agreement between methods doesn't show that they're right.", "quantities": [{"quantity": "the binding energy at the best place found, with the Fermi level at mid-gap unless a note says otherwise, in eV (positive for attraction)", "methods_and_checks": ["Plane-wave PAW DFT, on periodic arrays of dislocations 1 to 4 nm apart. r²SCAN relaxed the structures, and the other methods are single points. This kind of calculation missed its small check against measurements. In Si, r²SCAN binds neutral O 44% and neutral B 90% more strongly than measured, and neutral Au 53% more weakly, though measurements average over sites. A weaker check of sites, mostly against images of nitride alloys, passed with 9 of 10: in eight cases in GaN, AlN and diamond (four from one experiment) r²SCAN puts the solute on the observed side of the core, as its size alone would, and in GaN it picks the dislocation that gathers more Al, but not the one that gathers more Mg. Binding energies in other hosts, and the charge levels, are unchecked."], "members": [{"member": "30° Shockley partial (Al core)", "note": "Its charge is +1 at the core and +1 in the perfect crystal. Its Fermi level is 55% of the way up the gap. In HSE06 the clean cell would itself take up charge at that Fermi level, so the neutral line isn't the true reference there. Its record lists other doubts."}, {"member": "30° Shockley partial (P core)", "note": "Its charge is −1 at the core and +1 in the perfect crystal. In r²SCAN the clean cell would itself take up charge at that Fermi level, so the neutral line isn't the true reference there. Its record lists other doubts.", "r²SCAN": 0.87, "HSE06": 0.59, "dielectric-dependent r²SCAN hybrid": 0.78}]}]}